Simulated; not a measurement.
{"formula": "Si", "crystal": "Si", "space_group": "Fd-3m", "property": "how much a point defect lowers the lattice thermal conductivity", "of": {"defect": "Fe between the atoms", "charge": 1, "unpaired_electrons": 3, "masses_amu": {"Fe": 55.8}, "1e20_per_cm3_as_percent_of_the_atoms": 0.2}, "series": ["Defects between the atoms in Si, at a charge of +1, as scatterers of heat", "Fe between the atoms in Si, at each charge, as a scatterer of heat", "Fe between the atoms in different crystals, at a charge of +1, as a scatterer of heat"], "method": {"programs": "VASP 6.6.1 for the forces, phono3py 4.13 for three-phonon scattering and the Boltzmann equation, FourPhonon 1.3 for four-phonon scattering, and our own scripts for the sum over the three lowest branches, isotope scattering (by Tamura's formula), relaxations, force constants and T-matrix", "steps": ["The defect's spin and starting structure were taken from a separate search of ours in VASP, among several structures. By that search's energies in r²SCAN, set against HSE06's band edges, this is its stable charge for Fermi levels from 0 to 0.41 eV above the valence-band top, in a gap of 1.14 eV.", "It was relaxed in r²SCAN in supercells of 64 and 216 sites, and from r²SCAN's structure in HSE06 and in PBEsol in 64, each at that method's own lattice constants, in a uniform background charge, with its spin held. Since one k-point can distort a defect in the small supercell, r²SCAN relaxed it there with 4 symmetric ones, and the force that one alone then leaves was taken out of the other two methods' relaxations. Its distances and stretching constants are given for the large supercell in r²SCAN, and for the small one in the other two. ", "In each of those, force constants were calculated for the guest and its first neighbours, and for any far-moved or spin-bearing atoms and their neighbours, by moves of ±0.02 Å, with symmetry used for equivalent atoms. HSE06 and PBEsol take the change from the small supercell to the large one from r²SCAN. Further out, to about 11 Å, the change in the force constants comes from the defect's strain and the pure crystal's third-order constants.", "Each phonon's rate of scattering is the T-matrix's, which holds to all orders for one defect in an endless crystal (after Mingo and others, 2010). It's averaged over the defect's orientations, multiplied by the concentration, and added to the phonon's other rates. A rate that is given for a frequency is a weighted mean over the phonons within about 12% of it, each scaled to it as the fourth power (or within about 20% and as the square, for the pure crystal's). So near a sharp resonance it can be far from the rate at that very frequency. Mass and bonds interfere, so their separate parts don't add up to the whole. A resonance here is a frequency at which one scattering channel's phase shift rises through an odd multiple of π/2, where that channel scatters as strongly as it can. It may be sharp or very broad, and is counted only if the shift goes on by at least 0.1π before it falls back. The shifts are found with the crystal's spectrum smoothed over about 0.2% of its highest frequency, so a resonance that needs a sharper feature of that spectrum, such as a flat band's edge, isn't counted. In 200 tests on coarser grids of frequencies and wavevectors, 96% gave the same result within 3%. In the others the lowest resonance moved by up to 60%, or was found on only one grid.", "The pure crystal was relaxed in each method, at 0 K and with no thermal expansion. HSE06's was relaxed in r²SCAN with the hybrid's change in the forces and stress added, as found in a supercell of 64 atoms.", "Its harmonic force constants come from moving each atom by ±0.02 Å, in r²SCAN in a supercell of 216 atoms. HSE06's and PBEsol's are those, plus the method's own difference from r²SCAN in 64 atoms. Each supercell has one k-point, away from Γ, and a cutoff of 420 eV.", "Its third- and fourth-order constants were fitted to the forces in small, randomly shaken supercells, in r²SCAN and in PBEsol. HSE06 has no fit of its own. It takes r²SCAN's, with the third order multiplied by 1.02, the ratio of the two methods' cubic forces in one shaken supercell.", "The conductivity is the lattice's alone, with three-phonon, four-phonon and natural isotope scattering, and is a mean over directions unless one is named. Relaxation times were summed over a mesh of 29,791 wavevectors, except in the three lowest branches, which our own script summed over 6,000 distinct ones that crowd towards Γ. There the three- and four-phonon rates are interpolated, with the three-phonon ones near Γ calculated on meshes two and four times as fine. For longer waves than were calculated, both are taken to fall as the square of the frequency. What the full solution of the Boltzmann equation adds to the relaxation times' result was taken from a mesh of 9,261 wavevectors, and the tunnelling between branches was added."], "known_error": "This method missed our pass mark against measurements at 300 K. For 11 impurities that give few free carriers, r²SCAN's added thermal resistivity is typically off by a factor of 1.6, either way, where the mark was 1.5. The worst three are off by 2.5 to 3, and the conductivity itself typically by 22%. Of 21 pairs of their samples that differ clearly, 15 are in the right order. A twelfth impurity gave no result. No interstitial is in that check. It's much worse for dopants that give free carriers. For five in Si, 3C-SiC and GaN, the measured added resistivity is typically four times r²SCAN's, and can be far more, probably because the carriers' own scattering is left out. So these values aren't those of a crystal with that many free carriers. The change in the force constants is cut off beyond the nearest atoms, in every method alike. Against r²SCAN's own forces for a frozen sound wave, on ten dopants, that put the bonds' part of the scattering off by about 10% in the middle of the acoustic band, and by a typical factor of 1.5 (2.7 at worst) at the lowest frequencies tested, either way. Against published calculations of 12 defects, r²SCAN's added resistivity is within 40% for nine. For three shallow dopants it's about two to four times smaller than theirs, which we haven't explained."}, "results": {"r²SCAN": {"mean_conductivity_at_300_K_without_free_carriers_W_per_m_K": {"pure": 159, "1e17 per cm³": 158, "1e18 per cm³": 155, "1e19 per cm³": 136, "1e20 per cm³": 80.3, "1e21 per cm³": 29.9}, "defects_per_cm3_that_lower_it_by": {"a tenth": 5.9e+18, "half": 1e+20}, "with_1e20_defects_per_cm3": {"fall_at_300_K_percent": 49, "added_thermal_resistivity_at_300_K_m_K_per_kW": 6.2, "conductivity_at_300_K_with_part_of_the_scattering_W_per_m_K": {"the change of the bonds alone, as if the guest had no mass": 116}, "other_conductivities_W_per_m_K": {"at 200 K": {"pure": 285, "with_defects": 118}, "at 400 K": {"pure": 110, "with_defects": 62.9}, "at 600 K": {"pure": 67.1, "with_defects": 44.2}, "with boundaries that limit free paths to 20 nm, at 300 K": {"pure": 17.9, "with_defects": 13.8}, "with boundaries that limit free paths to 100 nm, at 300 K": {"pure": 46.2, "with_defects": 26.8}, "with boundaries that limit free paths to 1000 nm, at 300 K": {"pure": 95.0, "with_defects": 42.8}}, "below_which_half_of_the_heat_is_carried_by_relaxation_times_at_300_K": {"frequency_THz": {"pure": 3.1}, "free_path_nm": {"pure": 370}}, "mean_scattering_rates_of_phonons_at_300_K_per_ns": {"1 THz": {"in_the_pure_crystal": 0.95}, "1.5 THz": {"in_the_pure_crystal": 2.5}, "2 THz": {"in_the_pure_crystal": 5.5}, "3 THz": {"in_the_pure_crystal": 14}, "4 THz": {"in_the_pure_crystal": 41}, "6 THz": {"in_the_pure_crystal": 53}}}, "lowest_resonance": {"frequency_THz": 2.6}, "the_guest's_neighbours": [{"to": "3 Si", "distance_Å": 2.41, "stretching_constant_eV_per_Å2": 3.6}, {"to": "1 Si", "distance_Å": 2.43, "stretching_constant_eV_per_Å2": 4.0}, {"to": "3 Si", "distance_Å": 2.69, "stretching_constant_eV_per_Å2": 0.9}, {"to": "3 Si", "distance_Å": 2.79, "stretching_constant_eV_per_Å2": 1.0}], "principal_stiffnesses_against_moving_that_atom_alone_eV_per_Å2": {"Fe": [4.2, 4.2, 7.8]}}, "HSE06": {"mean_conductivity_at_300_K_without_free_carriers_W_per_m_K": {"pure": 167, "1e17 per cm³": 167, "1e18 per cm³": 163, "1e19 per cm³": 138, "1e20 per cm³": 78.7, "1e21 per cm³": 29.0}, "defects_per_cm3_that_lower_it_by": {"a tenth": 4.4e+18, "half": 8.4e+19}, "with_1e20_defects_per_cm3": {"fall_at_300_K_percent": 53, "added_thermal_resistivity_at_300_K_m_K_per_kW": 6.7, "conductivity_at_300_K_with_part_of_the_scattering_W_per_m_K": {"the change of the bonds alone, as if the guest had no mass": 114}, "other_conductivities_W_per_m_K": {"at 200 K": {"pure": 302, "with_defects": 115}, "at 400 K": {"pure": 116, "with_defects": 61.9}, "at 600 K": {"pure": 70.9, "with_defects": 43.9}, "with boundaries that limit free paths to 20 nm, at 300 K": {"pure": 18.1, "with_defects": 13.5}, "with boundaries that limit free paths to 100 nm, at 300 K": {"pure": 46.6, "with_defects": 25.4}, "with boundaries that limit free paths to 1000 nm, at 300 K": {"pure": 97.0, "with_defects": 39.8}}, "below_which_half_of_the_heat_is_carried_by_relaxation_times_at_300_K": {"frequency_THz": {"pure": 3.0}, "free_path_nm": {"pure": 440}}, "mean_scattering_rates_of_phonons_at_300_K_per_ns": {"1 THz": {"in_the_pure_crystal": 0.88}, "1.5 THz": {"in_the_pure_crystal": 2.3}, "2 THz": {"in_the_pure_crystal": 5.0}, "3 THz": {"in_the_pure_crystal": 13}, "4 THz": {"in_the_pure_crystal": 39}, "6 THz": {"in_the_pure_crystal": 56}}}, "lowest_resonance": {"frequency_THz": 2.6}, "the_guest's_neighbours": [{"to": "1 Si", "distance_Å": 2.38, "stretching_constant_eV_per_Å2": 4.4}, {"to": "2 Si", "distance_Å": 2.43, "stretching_constant_eV_per_Å2": 3.6}, {"to": "1 Si", "distance_Å": 2.5, "stretching_constant_eV_per_Å2": 3.6}, {"to": "1 Si", "distance_Å": 2.65, "stretching_constant_eV_per_Å2": 1.3}, {"to": "2 Si", "distance_Å": 2.68, "stretching_constant_eV_per_Å2": 1.2}, {"to": "3 Si", "distance_Å": 2.81, "stretching_constant_eV_per_Å2": 1.3}], "principal_stiffnesses_against_moving_that_atom_alone_eV_per_Å2": {"Fe": [4.6, 5.5, 7.4]}}, "PBEsol": {"no_result": "Set in the endless crystal, the defect's force constants in PBEsol leave one distortion unstable, though the supercell showed no clear instability. So it lies too near an instability for harmonic scattering rates."}}, "structure": {"host": {"cell_in_Å": {"r²SCAN": {"a": 5.44}, "HSE06": {"a": 5.432}, "PBEsol": {"a": 5.436}}, "sites_in_r²SCAN": [["Si", "8a", 0.125, 0.125, 0.125]], "origin_choice": 2, "starting_structure": "a measured one from the Crystallography Open Database"}, "the_guest's_place_in_r²SCAN_as_fractions_of_the_cell": [0.881, 0.37, 0.88], "nearby_atoms_in_r²SCAN_in_Å_from_the_guest_with_x_along_a_and_y_in_the_plane_of_a_and_b": [["Fe", 0.0, 0.0, 0.0], ["Si", 1.33, 1.43, -1.43], ["Si", -1.43, -1.33, -1.42], ["Si", -1.42, 1.42, 1.33], ["Si", 1.4, -1.4, 1.41], ["Si", 2.68, 0.01, -0.01], ["Si", -0.01, -2.68, -0.01], ["Si", -0.01, 0.01, 2.69], ["Si", -0.03, 2.79, -0.03], ["Si", -0.04, 0.04, -2.79], ["Si", -2.79, 0.03, -0.03]]}, "notes": {"on all the methods": ["These values are for this defect alone, spread at random, with no clusters or precipitates. The higher concentrations may be far more than the crystal can dissolve.", "A charged defect comes with free carriers or with other defects that balance its charge, and their own scattering is left out, as is any heat that carriers conduct. For a shallow dopant, the free carriers can scatter more than the dopant does.", "Scattering by the defect's spin, or by its hopping between equivalent distortions, is left out.", "In r²SCAN the defect has less symmetry in the small supercell than in the large one. So where HSE06 and PBEsol split neighbours or stiffnesses that are alike in r²SCAN, that's probably their small supercell's doing.", "Spin–orbit coupling is left out.", "In r²SCAN, the added resistivity at 1e20 per cm³ changes by 2.3% without the finest mesh of wavevectors, by relaxation times.", "The pure crystal's own force constants and scattering rates were calculated once beforehand, in 83 core-hours, which the runs below leave out.", "VASP prints its BRMIX warning once in a charged cell's first, rough run, since that starts from neutral atoms' density. That one is harmless."]}, "run_times": ["r²SCAN relaxation in VASP, 3 runs (65 to 217 atoms): 1,031 to 2,820 s each on 32 vCPUs (AMD EPYC, Intel Xeon).", "r²SCAN relaxation in VASP (65 atoms): 121 s on 16 vCPUs (Intel Xeon).", "r²SCAN force constants in VASP, 2 runs (65 atoms): 815 to 2,076 s each on 16 vCPUs (AMD EPYC, Intel Xeon).", "the change in the force constants, and the supercell's stability, 4 runs: 1 to 2 s each on 4 vCPUs (AMD EPYC, Intel Xeon).", "r²SCAN force constants in VASP, 5 runs (217 atoms): 3,493 to 6,207 s each on 32 vCPUs (AMD EPYC).", "the T-matrix, and the Boltzmann equation in phono3py, 2 runs: 258 to 369 s each on 16 vCPUs (AMD EPYC, Intel Xeon).", "the scattering's phase shifts, for any resonances, 2 runs: 83 to 85 s each on 16 vCPUs (AMD EPYC).", "HSE06 relaxation in VASP, 5 runs (65 atoms): 3,632 to 4,259 s each on 16 vCPUs (AMD EPYC, Intel Xeon).", "HSE06 single point, with the orbitals' phases, in VASP (65 atoms): 2,098 s on 16 vCPUs (Intel Xeon).", "HSE06 force constants in VASP, 8 runs (65 atoms): 5,770 to 7,846 s each on 16 vCPUs (AMD EPYC).", "PBEsol relaxation in VASP (65 atoms): 211 s on 16 vCPUs (AMD EPYC).", "PBEsol force constants in VASP (65 atoms): 1,644 s on 16 vCPUs (AMD EPYC).", "the T-matrix, and the Boltzmann equation in phono3py, with no result: 24 s on 16 vCPUs (AMD EPYC)."]}